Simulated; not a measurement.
{"film": "amorphous In–Ga–Zn oxide (In:Ga:Zn = 1:3:2)", "defect": "an oxygen vacancy", "method": "Plane-wave PAW DFT in VASP 6.6.1, with the potentials In_d, Ga_d_GW, Zn, O and H, at 450 eV, in a periodic amorphous cell of about 72 metal atoms, made self-consistent at the one k-point (¼, ¼, ¼). Each run begins with a rough one in PBEsol, which in a charged cell gives a BRMIX warning, as it starts from neutral atoms. Every run is a single point at a structure that r²SCAN relaxed in our DFT code, in a cell that a learned potential had quenched. A defect's structure is a minimum from a search about one site. It needn't be the lowest there, nor its charge the stable one. The cell has one defect for about 100 O, and a uniform background cancels any charge. Its O are matched to the perfect film's by the least movement, which also names any vacant site, and a distance from the defect is from the nearest of that site and its H. r²SCAN and LAK are meta-GGAs, and HSE06 is a screened hybrid. A shift is a core electron's binding energy, as XPS sees it, less its element's mean in the perfect cell. An initial-state shift has no hole, and is that of the depth of r²SCAN's 1s level, for the metals too. A shift with the hole comes from the cost in total energy of taking an electron from one atom's O 1s, In 3d, Ga 2p or Zn 2p shell and out of the cell, while the valence electrons relax, without spin, and the atoms and the other core electrons are held. That cost less the 1s level's depth is set against its mean over eight O, or two atoms of that metal, drawn at random from the perfect cell, and the difference is added to the initial-state shift. A defect's cell is aligned with the perfect one on the levels of the half of the atoms that lie furthest from the defect. The atoms described are any hydroxyl's O, the nearest metal to any H on metal and, where electrons are trapped, the nearby metal or pair of metals whose spheres gain most s electrons in r²SCAN. Beside an H, those must also match the metals that hold the electrons in our DFT code. If that leaves no O or no metal, the most changed one is added, which is that within 4 Å whose 1s level the defect moves most, up or down. In, Ga and Zn count as bonded to O within 2.65, 2.35 and 2.5 Å, and to H within 2.45, 2.2 and 2.25, and H to O within 1.3.", "film's_making": "The film is modelled by 8 cubic, periodic and stoichiometric cells of 168 atoms, with no surface and no hydrogen of their own. A learned potential cooled each from a melt, at 10 K/ps from 1,900 to 700 K, at no pressure. r²SCAN relaxed the cells to zero pressure, though a cube keeps a shear stress of about 1 GPa, and aged them: it put a vacancy (neutral, and +2) or a proton at each O, or a hydride beside each metal atom, relaxed, undid that and relaxed again, and kept any form that was over 0.04 eV lower with no O–O or metal–metal bond. A wider search can still find lower ones. A sputtered or ALD film isn't made so, and its structure may differ.", "known_errors": "An initial-state shift can have the wrong sign beside a defect: in our first 450 or so defects, r²SCAN's hole added 0.4 to 1.0 eV at a hydroxyl, and took 0.3 to 1.0 eV from a metal with trapped electrons, 0.2 ± 0.1 from a hydride's metal and 0.1 ± 0.2 from an O beside a vacancy. Beside a charged defect that was alone, with no free carriers, the shifts would be roughly 0.2 eV higher for each positive charge and lower for each negative one, which can be 100% of them, and that isn't added. The few drawn atoms leave the zero of the shifts with a hole unsure by about 0.04 eV, or 8% of a shift of 0.5 eV. In five defects' cells, a cutoff of 600 eV or four k-points moved r²SCAN's shifts by at most 0.01 eV, or 2% of their mean size. Between gases, such shifts were within about 5% of those of PySCF with all electrons, though each metal had only two or three gases. No larger cell was tried, and no second code has repeated a film.", "lab_check": "Against hydroxyls' measured O 1s shifts in eight crystalline hydroxides and oxyhydroxides, r²SCAN's were 14% (0.16 eV) off on average, mostly too small, which passes our bar of 25%. LAK's and HSE06's were 12% off. In amorphous InGaZnO₄, ZnGa₂O₄ and ZnAl₂O₄, seven separations of O 1s from a metal's line, less the same in that metal's own oxide, were 92% (0.23 eV) off in r²SCAN, which misses that bar, though the sources themselves scatter by 0.1 to 0.3 eV. The shifts of metal–metal bonds in GaSe and InSe had the right sign and were 33% too small, but are too few for a test. No shift at a vacancy or a hydride was checked.", "series": "XPS shifts: oxygen vacancies in amorphous In–Ga–Zn oxide (In:Ga:Zn = 1:3:2)", "cell": {"name": "cell 1, site 87", "atoms_with_no_defect": "In12 Ga36 Zn24 O96", "side_Å": 12.82, "film's_density_g/cm³": 5.48}, "charge": "+2", "metals_about_the_vacant_site_in_the_perfect_film": "In2GaZn", "atoms_within_4_Å_of_the_defect_or_described_below,_by_their_numbers_in_this_cell,_xyz_in_Å": "the vacant site: 0.00 0.00 0.00; In 8: 1.46 -1.11 1.04; Ga 16: -0.87 -1.67 -1.04; O 166: -0.29 0.65 2.27; O 134: -0.25 -2.28 0.65; O 117: -2.31 -0.71 -0.32; Zn 60: -2.08 0.09 1.44; O 139: 0.90 -1.76 -1.73; O 106: 2.79 0.51 0.53; O 153: -0.97 2.35 -1.44; O 148: -1.10 -0.31 -2.83; Zn 48: 0.83 -0.72 -3.41; In 9: 0.90 2.77 -2.10; Ga 29: -1.77 1.42 -2.80; O 123: 1.47 1.03 -3.14; O 116: 1.30 -1.52 3.08; Ga 22: -0.06 2.48 2.72; Ga 37: -0.41 -0.89 3.60; O 118: -2.12 -1.35 2.89; O 140: 2.90 -2.50 0.63; O 147: 0.81 3.60 1.47; O 156: -1.74 -2.81 -2.22", "atoms": [{"line": "O 1s of atom 166", "is": "the most changed O within 4 Å", "neighbours_(and_how_many_O_each_metal_has)": "Ga at 1.90 Å (4 O), Ga at 2.04 Å (5 O), Zn at 2.05 Å (4 O)", "from_the_defect_Å": 2.38, "in_the_perfect_film": "Ga at 1.84 Å (4 O), Ga at 1.93 Å (5 O), Zn at 2.04 Å (5 O)", "moved_from_there_Å": 0.4, "initial-state_shift_in_r²SCAN_eV": 0.34, "of_which_the_change_from_the_perfect_film_eV": 0.66, "shift_with_the_hole_eV": {"r²SCAN": 0.14, "LAK": 0.16, "HSE06": 0.14}}, {"line": "In 3d of atom 8", "is": "the most changed metal within 4 Å", "neighbours": "O at 2.05, 2.09, 2.10 and 2.16 Å; nearest metal Ga at 3.17 Å", "from_the_defect_Å": 2.1, "in_the_perfect_film": "O at 2.03, 2.08, 2.10, 2.19 and 2.40 Å; nearest metal Ga at 2.93 Å", "moved_from_there_Å": 0.2, "initial-state_shift_in_r²SCAN_eV": 0.4, "of_which_the_change_from_the_perfect_film_eV": 0.51, "shift_with_the_hole_eV": {"r²SCAN": 0.31, "LAK": 0.33, "HSE06": 0.36}}], "other_atoms_within_4_Å": {"columns": "the atom (and its neighbours), its distance from the defect in Å, its initial-state shift in r²SCAN, and the change in that from the perfect film, in eV", "rows": ["Ga 16 (5 O, was 6 O) 2.15 -0.02 0.42", "O 134 (InGaZn, was InGaZn2) 2.39 -0.02 0.51", "O 117 (Ga2Zn) 2.44 0.23 0.51", "Zn 60 (4 O, was 5 O) 2.53 0.10 0.15", "O 139 (Ga2Zn) 2.63 0.10 0.42", "O 106 (InGa2, was In2Ga2) 2.89 0.39 0.24", "O 153 (InGaZn) 2.92 0.02 0.23", "O 148 (Ga3Zn) 3.05 0.24 0.13", "Zn 48 (4 O) 3.58 -0.07 -0.02", "In 9 (6 O, was 5 O) 3.59 0.30 0.05", "Ga 29 (4 O) 3.61 0.23 0.05", "O 123 (InGaZn) 3.61 -0.21 0.04", "O 116 (InGa2Zn) 3.67 0.16 -0.05", "Ga 22 (4 O) 3.68 0.08 0.17", "Ga 37 (5 O) 3.74 0.52 0.18", "O 118 (Ga2Zn2) 3.83 0.55 0.27", "O 140 (InGaZn) 3.89 -0.23 -0.10", "O 147 (InGa2) 3.97 0.41 -0.20", "O 156 (InGa2) 3.98 -0.07 0.32"]}, "initial-state_shifts_in_r²SCAN_of_the_cell's_95_O": {"mean_change_from_the_perfect_film_of_the_13_within_4_Å_eV": 0.23, "greatest_eV": {"here": 0.76, "at_the_same_sites_in_the_perfect_film": 0.8}, "number_over_+0.8_eV": {"here": 0, "at_the_same_sites_in_the_perfect_film": 0}}, "rough_addition_to_the_shifts_beside_the_defect_if_it_were_alone,_with_no_background_or_free_carriers,_as_a_point_charge_in_the_film's_calculated_static_permittivity_eV": 0.46, "mean_seconds_for_one_hole_on_16_vCPUs,_with_the_last_two_starting_from_r²SCAN's_orbitals": {"the start in PBEsol": 320, "r²SCAN": 458, "LAK": 398, "HSE06": 2609}, "run_times": ["r²SCAN ground state, with core levels and field gradients, in VASP, 2 runs (167 to 168 atoms): 764 to 1,156 s each on 16 vCPUs (AMD EPYC, Intel Xeon).", "single points with a core hole in r²SCAN, then LAK, then HSE06, in VASP, 2 runs (167 atoms): 3,293 to 4,279 s each on 16 vCPUs (AMD EPYC).", "LAK ground state, with core levels and field gradients, in VASP (167 atoms): 639 s on 16 vCPUs (Intel Xeon).", "HSE06 ground state, with core levels and field gradients, in VASP (167 atoms): 2,869 s on 16 vCPUs (Intel Xeon)."]}